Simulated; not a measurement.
{"formula": "La3Mo4O16F", "space_group": "P-1", "property": "Bader charges", "method": {"name": "r²SCAN, with Bader's analysis of the density", "program": "our DFT code", "known_error": "In our tests on over 100 crystals, our DFT code's and VASP's mean charges of an element differed by 0.01 e in the median, and by about 0.3 e at most, in perchlorates, where our DFT code's match a calculation with all the electrons."}, "notes": ["Sites are numbered by element in the order of the structure's list, and are given only where an element's atoms differ by 0.05 e or more.", "A Bader charge is not an oxidation state: in a salt it's usually smaller, and in an alloy it also counts how the atoms share the space.", "Our own script averages the atoms' charges, and gives any maximum of the density on a bond between two like atoms of a non-metal or metalloid to those atoms.", "The remaining notes are on the crystal's structure and ground state.", "In a wide-gap oxide of Ti, V, Nb, Ta, Mo or W, the gap in r²SCAN is typically 0 to 15% below the measured edge of absorption, by our tests."], "structure": {"cell": {"a": 7.255, "b": 7.461, "c": 14.74, "alpha": 102.36, "beta": 101.33, "gamma": 100.24}, "sites": [["La", "2i", 0.1085, 0.1643, 0.2389], ["La", "2i", 0.2162, 0.7206, 0.3774], ["La", "2i", 0.2797, 0.6555, 0.1052], ["Mo", "2i", 0.1603, 0.4255, 0.8309], ["Mo", "2i", 0.2286, 0.2598, 0.4883], ["Mo", "2i", 0.3089, 0.0918, 0.015], ["Mo", "2i", 0.4003, 0.9246, 0.6715], ["O", "2i", 0.0291, 0.7859, 0.2139], ["O", "2i", 0.0697, 0.2275, 0.5616], ["O", "2i", 0.0915, 0.5448, 0.9321], ["O", "2i", 0.1249, 0.543, 0.7412], ["O", "2i", 0.1429, 0.9613, 0.9081], ["O", "2i", 0.164, 0.4168, 0.4186], ["O", "2i", 0.191, 0.9176, 0.7151], ["O", "2i", 0.2086, 0.0572, 0.3921], ["O", "2i", 0.24, 0.3051, 0.0436], ["O", "2i", 0.2631, 0.9957, 0.1141], ["O", "2i", 0.3346, 0.8928, 0.5466], ["O", "2i", 0.3951, 0.388, 0.8611], ["O", "2i", 0.4349, 0.8498, 0.2765], ["O", "2i", 0.4505, 0.8272, 0.0001], ["O", "2i", 0.4635, 0.3375, 0.5595], ["O", "2i", 0.4752, 0.2444, 0.3], ["F", "2i", 0.2317, 0.4854, 0.2309]], "relaxed_in": "r²SCAN", "starting_structure": "a calculated one from the Materials Project"}, "values": {"mean_charges_e": {"La": 2.32, "Mo": 2.74, "O": -1.07, "F": -0.81}, "charges_of_unlike_sites_e": {"Mo1": 2.71, "Mo2": 2.74, "Mo3": 2.77, "Mo4": 2.73, "O1": -1.12, "O2": -1.03, "O3": -1.08, "O4": -0.98, "O5": -1.03, "O6": -1.1, "O7": -1.05, "O8": -1.13, "O9": -1.02, "O10": -1.15, "O11": -1.07, "O12": -1.07, "O13": -1.13, "O14": -1.14, "O15": -1.01, "O16": -1.02}, "mean_basin_volumes_Å3": {"La": 17.9, "Mo": 10.9, "O": 16.2, "F": 13.5}}, "ground_state": {"method": "r²SCAN", "program": "our DFT code", "energy_above_hull_meV_per_atom": 8, "magnetic_order": "none"}, "run_times": {"this_property": ["Our DFT code, r²SCAN single point with Bader charges (48 atoms, 60 k-points): 48 s on 16 vCPUs (AMD EPYC)."]}}